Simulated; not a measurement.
{"formula": "BaYCuS3", "space_group": "Cmcm", "property": "surface energy and band edges", "of": {"face": "(1 3 0)", "termination": "Cu, with Ba at 0.51 Å beneath it as cut"}, "method": {"name": "r²SCAN on a slab, with HSE06 for the band edges that are marked so", "program": "dft", "known_error": "In our tests on ten faces, ionisation energies were on average 0.4 eV off in HSE06 and 0.8 in r²SCAN, and up to 1.1 and 1.7 too low (MgO), and seven faces' affinities 0.3 and 0.4 eV off on average, and up to 0.9 and 1.2; the surface energy is untested."}, "notes": ["The cut breaks 6.5 Ba–S (3.14 to 3.24 Å), 4.3 Y–S (2.76 Å) and 2.2 Cu–S (2.40 Å) bonds per nm², besides 4.3 Y–Cu (3.28 Å) contacts, for the two new faces together.", "The slab is bare and stoichiometric. A learned potential (PET-OMat) chose its cut and starting positions, from which r²SCAN relaxed it, with its middle held. A reconstruction may have been missed.", "The remaining notes are on the crystal's structure and ground state.", "r²SCAN puts Cu's and Ag's filled d levels too high, so such a compound's gap is typically 0.6 to 1.1 eV too narrow, and can close."], "structure": {"cell": {"a": 4.012, "b": 13.524, "c": 10.242}, "sites": [["Ba", "4c", 0, 0.256, 0.25], ["Y", "4a", 0, 0, 0], ["Cu", "4c", 0, 0.5322, 0.25], ["S", "4c", 0, 0.9347, 0.25], ["S", "8f", 0, 0.3687, 0.5644]], "relaxed_in": "r²SCAN", "starting_structure": "a calculated one from the Materials Project", "slab": {"atoms": 72, "thickness_A": 18.0, "surface_cell": {"a": 9.05, "b": 10.24, "gamma": 90.0}}}, "values": {"surface_energy_J_per_m2": 0.51, "ionisation_energy_eV": 4.02, "electron_affinity_eV": 2.61, "ionisation_energy_hse06_eV": 4.58, "electron_affinity_hse06_eV": 2.47, "gap_at_face_eV": 1.41, "tensile_surface_stress_averaged_over_directions_N_per_m": 0.8, "outer_atoms_move_out_from_slab_middle_A": {"Cu": -0.5}}, "ground_state": {"method": "r²SCAN", "program": "dft", "energy_above_hull_meV_per_atom": 0, "magnetic_order": "none"}, "run_times": {"this_property": ["The learned potential PET-OMat, first guess at the structure, which DFT may not use (12 atoms): 8 s on 4 vCPUs (AMD EPYC).", "The learned potential PET-OMat, screening and relaxations of candidate slabs, 3 runs (at most 128 atoms): from 32 s (1 face) to 3.5 min (13 faces) on 16 vCPUs (AMD EPYC), summing to 5.1 min.", "r²SCAN relaxation in a fixed cell, 2 runs (4 k-points, cell with vacuum): 18 s (36 atoms, 6 steps) and 31 s (48 atoms, 5 steps) on 16 vCPUs (AMD EPYC).", "r²SCAN single point, 4 runs: from 9 s (12 atoms, 60 k-points) to 62 s (36 atoms, 10 k-points, cell with vacuum) on 4 vCPUs (AMD EPYC), summing to 2.3 min.", "r²SCAN relaxation in a fixed cell, 4 runs (4 k-points, cell with vacuum): from 39 s (60 atoms, 6 steps) to 96 s (108 atoms, 6 steps) on 16 vCPUs (AMD EPYC), summing to 3.9 min.", "r²SCAN single point, 6 runs (cell with vacuum): from 16 s (48 atoms, 4 k-points) to 49 s (108 atoms, 4 k-points) on 16 vCPUs (AMD EPYC), summing to 3.4 min.", "r²SCAN single point, 3 runs: from 14 s (12 atoms, 48 k-points) to 48 s (36 atoms, 4 k-points, cell with vacuum) on 4 vCPUs (AMD EPYC), summing to 90 s.", "r²SCAN single point with band energies, 3 runs (cell with vacuum): from 81 s (60 atoms, 14 k-points, bands at 21 k-points) to 2.7 min (108 atoms, 4 k-points, bands at 12 k-points) on 16 vCPUs (AMD EPYC), summing to 5.8 min.", "r²SCAN single point with band energies, 2 runs (12 atoms, bands at 1 k-point): 10 s (24 k-points) and 12 s (81 k-points) on 4 vCPUs (AMD EPYC).", "HSE06 single point with band energies (12 atoms, 81 k-points, bands at 2 k-points): 24 s on 16 vCPUs (AMD EPYC).", "HSE06 single point, 3 runs (cell with vacuum): from 88 s (36 atoms, 4 k-points) to 1.8 min (72 atoms, 2 k-points) on 16 vCPUs (AMD EPYC), summing to 4.8 min.", "Together these used 6.7 vCPU-hours.", "These runs were for 3 cuts of its faces together."]}}